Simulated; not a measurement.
{"formula": "MgTiO3", "space_group": "R-3", "property": "point defect", "of": {"defect": "Cl on O's site"}, "method": {"name": "HSE06 supercell at one k-point, with the atoms held where r²SCAN left them after a search in PBEsol, and corrected for its size", "program": "VASP 6.6.1, with our DFT code for the band gap and the permittivities, and pydefect 0.10.1 for the correction", "known_error": "Twenty donors' levels were 0.13 eV from measured ones on average, but the eight deeper than 0.1 eV were 0.3 off and the worst 1.2."}, "notes": ["Charges from +1 to −1 were calculated, in a supercell of 80 atoms whose images lie 10.1 Å apart. There, at one mean-value k-point, away from Γ, VASP relaxed eight defect structures with PBEsol, and then, with r²SCAN, the best at each charge that the defect held. A relaxation stops, often at its first step in the second functional, once it is predicted to gain under 4 meV more in the first or 8 meV in the second, and that gain is counted. One that runs out of steps may have up to 50 meV left. The size correction (after Kumagai and Oba) uses a static permittivity of 12 to 21 by axis.", "Only the nearest neighbours are listed, so longer bonds may be left out.", "In such a compound of Ti, HSE06's gap may be too wide as well as too narrow, and the levels' depths err with it.", "The remaining notes are on the crystal's structure and ground state.", "In a wide-gap oxide of Ti, V, Nb, Ta, Mo or W, the gap in r²SCAN is typically 0 to 15% below the measured edge of absorption, by our tests."], "values": {"host_band_gap_eV": 5.31, "stable_charges": [1, 0], "further_charges_may_be_stable": true, "transition_levels": [{"charges": "+1/0", "above_valence_band_eV": 4.21, "below_conduction_band_eV": 1.1}]}, "structure": {"cell": {"a": 5.054, "c": 13.879}, "sites": [["Mg", "6c", 0, 0, 0.1454], ["Ti", "6c", 0, 0, 0.356], ["O", "18f", 0.0177, 0.3717, 0.92]], "relaxed_in": "r²SCAN", "starting_structure": "a measured one from the Crystallography Open Database"}, "ground_state": {"method": "r²SCAN", "program": "our DFT code", "energy_above_hull_meV_per_atom": 0, "magnetic_order": "none"}, "notes_on_the_results": {"notes": ["VASP then ran HSE06 on three of the defect's structures and on the perfect cell, with the atoms held. Those are the states that were stable in r²SCAN or might become so, and the hybrid hasn't tested any other charge. The valence-band top is the perfect cell's highest level, moved by r²SCAN's step from its k-point to the true top, and the gap of 5.3 eV is HSE06's by our DFT code.", "As the Fermi level rises through the gap, the defect's charge goes from +1 to 0. (+1/0) lies 4.21 eV above the valence-band top and 1.10 eV below the conduction-band bottom. No negative state was found to be stable in the gap (but no starting structure put a second electron into the first one's distortion).", "Counting from the valence-band top, the study from r²SCAN's energies, in the same gap, has (+1/0) at 4.05 eV. That study's energy at a charge of 0 isn't plain r²SCAN's, whose self-interaction tends to spread a carrier. The trapped electron's energy is taken from its orbital, as calculated in the same structure without that carrier.", "At a charge of +1, it has 2 Mg at 2.25 to 2.38 Å and 2 Ti at 2.32 to 2.43 Å, where O had 2 Ti at 1.86 to 2.10 Å and 2 Mg at 2.05 to 2.15 Å. At a charge of 0, with one unpaired electron and 93% of the atoms' spin on two Ti, it has 2 Mg at 2.24 to 2.36 Å and 2 Ti at 2.32 to 2.43 Å, where O had 2 Ti at 1.86 to 2.10 Å and 2 Mg at 2.05 to 2.15 Å.", "With self-interaction taken out, the study in r²SCAN traps an electron 1.26 eV from the conduction-band bottom, at a charge of 0. Methods can differ by half an eV or more on such a carrier, even on one structure."]}, "run_times": {"this_property": ["Our DFT code, r²SCAN single point (10 atoms, 98 k-points): 4 s on 4 vCPUs (AMD EPYC).", "Our DFT code, HSE06 single point with band energies (10 atoms, 4×4×4 k-mesh, bands at 4 k-points): 26 s on 16 vCPUs (AMD EPYC).", "Our DFT code, r²SCAN single point with band energies (10 atoms, 6×6×6 k-mesh, bands at 4 k-points): 7 s on 4 vCPUs (AMD EPYC).", "Our DFT code, r²SCAN DFPT Γ-point phonons, permittivity and Born charges with their ground state (10 atoms, 98 k-points, 98-point k-mesh for the density and further k-points of its own for the field's response): 7 s on 16 vCPUs (AMD EPYC).", "pydefect, finite-size charge corrections, 13 runs: 1 to 4 s each on 4 vCPUs, summing to 31 s.", "Its runs, timed or not, include those on the perfect crystal, and the semilocal search for the defect's structures."]}}